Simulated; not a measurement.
{"formula": "Ta3AuN", "space_group": "Cmcm", "property": "orbital make-up of the electronic states", "method": {"name": "r²SCAN, with Löwdin's projections of the states", "program": "our DFT code", "known_error": "In our tests on 61 crystals, our DFT code and VASP agreed within 0.05 eV on a centre and 1 point on a share nine times in ten, but another choice of orbitals often changes a share by 10 to 60% of itself, and typically moves a centre by 0.1 eV, or by 0.3 for an early metal's d and 0.7 for a metal's p."}, "notes": ["Our DFT code projects the states on free atoms' orbitals, made orthogonal by Löwdin's method, and our own script averages over energy, so counts and shares are approximate.", "A shell's centre is the mean energy of the middle 80% of its filled states, over all its element's atoms, and its marks are the means around their 10% and 90% points. Its count includes its share of the bonds, so a formally empty shell has one too.", "What a shell has below the lowest energy that is counted, as in the 2s bands of N, O and F, is left out, so its count can be short.", "Energies are from the Fermi level, and states are counted down to −12 eV. A shell may have gaps between its marks, so its centre is a mean and needn't be a level. Weight in a distant band can pull a mark far out, and the centre too.", "Densities of states are of both spins, and are converged to about 5%, except beside narrow peaks and in dips. Those at the Fermi level are averaged over about 0.1 eV, so beside a steep edge they take in its tail.", "The rest of the states lies in shells that aren't named, such as most elements' outer s, or in no orbital, as between the atoms. Most metals' empty p shells aren't projected on, so their neighbours' counts and shares take in part of that weight.", "These states are calculated without spin–orbit coupling, which would split Au 5d and Ta 5d."], "values": {"filled_shells": {"Ta 5d": {"electrons_per_atom": 3.8, "centre_eV": -2.9, "lower_mark_eV": -7.1, "upper_mark_eV": -0.6}, "Au 5d": {"electrons_per_atom": 9.4, "centre_eV": -5.69, "lower_mark_eV": -6.5, "upper_mark_eV": -3.6}, "N 2p": {"electrons_per_atom": 4.0, "centre_eV": -6.87, "lower_mark_eV": -8.2, "upper_mark_eV": -4.4}}, "states_at_the_fermi_level_per_eV_per_atom": 0.43, "mean_states_per_eV_per_atom_in_ranges_from_the_fermi_level": {"−1.5 to 0 eV": 0.59, "−0.3 to 0 eV": 0.43, "0 to 0.3 eV": 0.43, "0 to 1.5 eV": 0.51}, "shares_at_the_fermi_level_percent": {"Ta 5d": 83, "Au 5d": 6, "N 2p": 2, "the rest": 9}, "states_at_the_fermi_level_per_eV_per_atom_of_its_element": {"Ta 5d": 0.59, "Au 5d": 0.13, "N 2p": 0.052}}, "structure": {"cell": {"a": 3.083, "b": 10.954, "c": 8.908}, "sites": [["Ta", "4c", 0, 0.0285, 0.25], ["Ta", "8f", 0, 0.3703, 0.0263], ["Au", "4c", 0, 0.7545, 0.25], ["N", "4a", 0, 0, 0]], "relaxed_in": "r²SCAN", "starting_structure": "a calculated one from the Alexandria database"}, "ground_state": {"method": "r²SCAN", "program": "our DFT code", "energy_above_hull_meV_per_atom": 70, "magnetic_order": "none"}, "notes_on_the_results": {"notes": ["Within 1.5 eV of the Fermi level the density of states, per eV and atom and averaged over about 0.1 eV, is highest (0.99) at −0.80 eV. It stays above half of that from −1.18 to −0.38 eV. Within 1.5 eV of the Fermi level it is lowest (0.40) at +0.55 eV."]}, "run_times": {"this_property": ["Our DFT code, r²SCAN single point with density of states (10 atoms, 576 k-points, 3,872-point k-mesh for the density of states): 36 s on 16 vCPUs (AMD EPYC)."]}}